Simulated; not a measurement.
{"film": "porous organosilicate glass (SiCOH) with two methyl groups to three Si", "guest": "Ta", "charge": "0", "method": "Plane-wave PAW DFT in our DFT code, at Γ, in fixed periodic cells with one added atom of the guest. Many starts were proposed by a learned potential, and r²SCAN found every structure here, with a cutoff of 330 eV, coarse grids and a held total spin. Energies are single points at those structures, with a free spin and the program's search for lower electronic states, in r²SCAN, r²SCAN+rVV10 and PBEsol at 570 eV, and in HSE06 and DD-PBE0 at 510 eV. (The cutoffs are smooth, and the program's warnings quote their upper ends, 10% higher.) Another method may prefer another site, spin or path than r²SCAN's. DD-PBE0 is PBE0 with 1/ε∞ of exact exchange, here 0.54. A full shell with a wide gap was tested for a magnetic state only in r²SCAN. There is no spin–orbit coupling, and no thermal or zero-point term. A cell's highest filled and lowest empty Kohn–Sham levels are given where they lie at the guest, shifted for its images, which can put them outside the gap.", "cells": "The film is modelled by 5 periodic cells, with no surface, which were chosen from 12 for a low energy and a wide gap. Each was built from chosen groups, with no dangling bond, by Wooten, Winer and Weaire's bond switching on our own rough springs, at a chosen 1.12 g/cm³ and around a pore about 1 nm wide, so its chemistry is assumed, and a deposited film has more defects. The learned potential PET-MAD-S 1.6 then relaxed each, with or without a brief anneal, and kept whichever of 50 or more local disturbances lowered it, and r²SCAN+rVV10 relaxed it to zero stress. This record uses 3 of them.", "check_against_measurements": "This film and charge haven't been checked. In the method's main check, which it missed, singly charged ions' barriers in SiO₂ and As₂Se₃ were about a quarter too low. Six looser comparisons were from 56% too low to 31% too high, and four disputed or doubtful measurements were missed by factors of 2 to 9.", "known_errors": "Cells' barriers scatter by a median 21% of their mean. A missed chain leaves a barrier too high, and a missed site too low. Searched twice as hard from another seed, 11 barriers under 2.8 eV moved by a mean of 7% (37% at worst). Higher ones are usually too high: 11 moved by a mean of 12% (39% at worst), mostly downwards. The RPA, at r²SCAN's structures, differed from 113 full shells' barriers by a mean of 4%, and VASP's r²SCAN from 14 barriers by 1%. In cells four times as large, 9 barriers at charge +1 moved by a mean of 1.4%, and 3 other saddles weren't found again. Real films have rarer and deeper traps, and other defects, than a few small cells do.", "film_alone": {"atoms_in_a_cell": {"Si": 27, "C": 18, "O": 45, "H": 54}, "density_g_per_cm3": 1.29, "r²SCAN_permittivity_at_Γ_as_a_median_of_three_cells": {"static": 2.59, "optical": 1.85}, "gap_at_Γ_eV": {"r²SCAN": 6.39, "r²SCAN+rVV10": 6.26, "PBEsol": 5.65, "HSE06": 7.02, "DD-PBE0": 10.24}}, "definitions": "A cell's barrier is the highest top on the lowest chain of hops found that takes the guest from its lowest site to a site at least 10 Å away, and counts from the lowest site. The search, in r²SCAN, pulled the guest from the low sites in many directions, ran elastic bands between some of them, converged the saddles that mattered, and relaxed to both sides of each. The other methods were run only at the first site and r²SCAN's one or two highest tops, so they can miss their own highest. It's that atom's own barrier, with no field and no other defect. The charge is the whole cell's, and the barrier has no correction for its images. The film's strain energy is that of its atoms as they stand, with the guest taken away, over the untouched film. Its lasting change compares the last site with the first, each emptied and relaxed. Two of the film's atoms count as bonded up to 0.33 Å over their covalent radii's sum, unless both are Si, Ge, B or P and they share two or more N, O or C neighbours. A bond is listed as broken or made only if their distance also changes by over 0.5 Å, and a metal's contacts with metals, Si or Ge aren't listed.", "this_charge's_mean_energy_over_the_stablest_at_mid-gap_eV": {"r²SCAN": 0.3, "HSE06": 0.66}, "mean_barrier_eV": {"r²SCAN+rVV10": 5.24, "PBEsol": 5.05, "HSE06": 5.33, "DD-PBE0": 5.7}, "methods_spread_percent_of_r²SCAN's": 12, "methods_agree_on_the_cells'_order": true, "rates": {"about": "log₁₀ of the rate a second of such a move, from each method's mean barrier, with an assumed prefactor of 10¹³ a second, no field, and the film and the charge unchanged. An error of 0.2 eV is 1.5 powers of ten at 400 °C.", "100 °C": {"r²SCAN": -57.9, "r²SCAN+rVV10": -57.8, "PBEsol": -55.2, "HSE06": -59.0, "DD-PBE0": -64.0, "r²SCAN's_slowest_and_fastest_cells": [-64.4, -50.9]}, "400 °C": {"r²SCAN": -26.3, "r²SCAN+rVV10": -26.2, "PBEsol": -24.8, "HSE06": -26.9, "DD-PBE0": -29.7, "r²SCAN's_slowest_and_fastest_cells": [-29.9, -22.4]}}, "by_cell": {"cell 1": {"search": "217 pulls (76 of them drawing together atoms of the film that had lost a bond) and 4 bands met 223 sites and 4 converged saddles, in 14,744 force calls, of which the last 8,005 gained little or nothing.", "barrier_eV": {"r²SCAN": 4.73, "r²SCAN+rVV10": 4.6, "PBEsol": 4.28, "HSE06": 4.94, "DD-PBE0": 5.46}, "r²SCAN": {"lowest_site": {"film's_bonds_changed": {"broken": {"Si–O": 1, "C–H": 1}}, "neighbours_Å": "H 1.75, O 1.85, C 2.23, O 2.27, Si 2.64", "guest's_Bader_charge_e": 1.95, "cell's_moment_μB": 1.0, "guest's_Hirshfeld_moment_μB": 0.82, "highest_filled_level": {"over_the_film's_valence_edge_eV": 3.17, "share_on_the_guest": 0.59}, "lowest_empty_level": {"over_the_film's_valence_edge_eV": 5.11, "share_on_the_guest": 0.61}, "film's_strain_energy_eV": 11.32, "atoms_within_3.6_Å_of_the_guest_xyz": "H 0.02 -0.57 -1.66; O -0.03 -1.57 0.98; C -1.62 1.33 0.76; O 0.24 2.10 -0.83; Si 2.53 0.28 -0.68; H -1.30 1.60 1.78; H -2.61 0.88 0.79; Si -1.30 2.65 -0.42; Si 0.56 -2.56 2.15; O 2.51 1.49 -1.86; Si 1.55 2.75 -1.63"}, "highest_top": {"distance_from_the_lowest_site_Å": 6.4, "film's_bonds_changed_since_then": {"broken": {"Si–O": 1, "C–H": 1}, "made": {"Si–O": 1, "Si–C": 1, "C–H": 1}}, "neighbours_Å": "H 1.77, O 1.86, O 2.16, O 2.69", "guest's_Bader_charge_e": 1.6, "cell's_moment_μB": 1.0, "guest's_Hirshfeld_moment_μB": 0.91, "highest_filled_level": {"over_the_film's_valence_edge_eV": 3.11, "share_on_the_guest": 0.4}, "lowest_empty_level": {"over_the_film's_valence_edge_eV": 4.65, "share_on_the_guest": 0.66}, "film's_strain_energy_eV": 11.95, "atoms_within_3.6_Å_of_the_guest_xyz": "H -1.27 -0.74 -0.99; O 1.80 0.27 -0.36; O 0.14 -2.13 0.33; O -1.17 -1.03 2.19; Si -1.52 0.88 -2.15; Si -0.73 -2.53 1.71; H -2.51 1.90 -0.10; Si 2.95 -0.63 -1.15; Si 0.89 -2.95 -0.98; O 2.24 -2.11 -1.31; O -0.24 0.19 -3.37; C -2.85 1.61 -1.13"}, "hops": [{"top_eV": 2.88, "top_is": "the highest point of a pull or a band, as no saddle converged", "neighbours_at_the_top_Å": "H 1.76, O 1.88, C 2.15", "next_site_eV": 0.13, "neighbours_there_Å": "H 1.76, O 1.86, C 2.21, O 2.33, Si 2.60", "guest_moves_Å": 0.3, "film's_largest_move_Å": 1.8, "lesser_sites_passed": 1}, {"top_eV": 3.59, "top_is": "the highest point of a pull or a band, as no saddle converged", "neighbours_at_the_top_Å": "H 1.72, O 2.17, C 2.32, H 2.55, O 2.77", "next_site_eV": 0.96, "neighbours_there_Å": "O 1.89, H 1.93, C 2.15, C 2.23, Si 2.67", "guest_moves_Å": 5.6, "film's_largest_move_Å": 7.0, "lesser_sites_passed": 4}, {"top_eV": 2.84, "top_is": "the highest point of a pull or a band, as no saddle converged", "neighbours_at_the_top_Å": "H 1.81, O 1.89, C 2.13, Si 2.65, O 2.66", "next_site_eV": 0.54, "neighbours_there_Å": "O 1.92, C 2.14, H 2.21, C 2.21, Si 2.59", "guest_moves_Å": 0.4, "film's_largest_move_Å": 2.7}, {"top_eV": 4.35, "top_is": "the highest point of a pull or a band, as no saddle converged", "neighbours_at_the_top_Å": "H 2.11, O 2.22, H 2.29, H 2.36, H 2.46, Si 2.63, O 2.84", "next_site_eV": 0.76, "neighbours_there_Å": "H 1.80, O 1.86, C 2.17, O 2.29, Si 2.60, O 2.62", "guest_moves_Å": 1.6, "film's_largest_move_Å": 5.5, "lesser_sites_passed": 2}, {"top_eV": 2.74, "neighbours_at_the_top_Å": "H 1.74, C 2.08, O 2.36, O 2.57, Si 2.59", "next_site_eV": 0.43, "neighbours_there_Å": "H 1.78, O 1.91, C 2.11, O 2.57, Si 2.57", "guest_moves_Å": 1.4, "film's_largest_move_Å": 2.5}, {"top_eV": 4.73, "top_is": "the highest point of a pull or a band, as no saddle converged", "neighbours_at_the_top_Å": "H 1.77, O 1.86, O 2.16, O 2.69", "next_site_eV": 2.94, "neighbours_there_Å": "H 1.79, O 1.87, H 2.50", "guest_moves_Å": 5.4, "film's_largest_move_Å": 8.1, "lesser_sites_passed": 2}], "film's_bonds_changed_at_the_end": {"broken": {"Si–O": 1, "C–H": 1}, "made": {"Si–O": 1, "Si–C": 1, "C–H": 1}}, "lasting_change_in_the_film_eV": -0.95}}, "cell 2": {"search": "354 pulls (121 of them drawing together atoms of the film that had lost a bond) and 7 bands met 314 sites and 8 converged saddles, in 27,873 force calls, of which the last 8,551 gained little or nothing.", "barrier_eV": {"r²SCAN+rVV10": 5.23, "PBEsol": 5.02, "HSE06": 5.34, "DD-PBE0": 5.46}, "r²SCAN": {"lowest_site": {"film's_bonds_changed": {"broken": {"Si–O": 2, "C–H": 2}, "made": {"Si–H": 1, "Si–C": 1}}, "neighbours_Å": "H 1.73, O 1.90, O 1.91, C 2.17, O 2.78", "guest's_Bader_charge_e": 2.2, "cell's_moment_μB": 1.0, "guest's_Hirshfeld_moment_μB": 0.84, "highest_filled_level": {"over_the_film's_valence_edge_eV": 3.38, "share_on_the_guest": 0.66}, "lowest_empty_level": {"over_the_film's_valence_edge_eV": 5.62, "share_on_the_guest": 0.6}, "film's_strain_energy_eV": 13.8, "atoms_within_3.6_Å_of_the_guest_xyz": "H -0.59 1.60 -0.33; O -1.50 -0.56 -1.02; O 1.74 0.79 -0.07; C -0.53 -0.71 1.98; H 0.43 -0.79 2.49; O 1.75 -2.09 0.52; H -1.17 -0.03 2.54; H 0.06 2.40 1.94; O -0.64 -3.08 0.49; Si -1.25 -2.39 1.87; Si -3.06 -0.29 -1.43; Si 2.76 1.87 -0.73; Si 0.87 -3.37 0.02"}, "highest_top": {"distance_from_the_lowest_site_Å": 7.3, "film's_bonds_changed_since_then": {"broken": {"Si–O": 1, "Si–H": 1, "C–H": 1}, "made": {"Si–O": 2, "C–H": 1}}, "neighbours_Å": "H 1.71, H 1.77, C 2.12, H 2.30, O 2.38, H 2.38, H 2.46", "guest's_Bader_charge_e": 1.97, "cell's_moment_μB": 1.0, "guest's_Hirshfeld_moment_μB": 0.85, "lowest_empty_level": {"over_the_film's_valence_edge_eV": 3.49, "share_on_the_guest": 0.59}, "film's_strain_energy_eV": 13.25, "atoms_within_3.6_Å_of_the_guest_xyz": "H 0.01 1.26 -1.15; H 1.53 0.82 0.32; C -1.74 0.88 0.83; H 0.26 -1.80 -1.41; O -1.96 -1.05 -0.84; H 1.66 -1.70 0.15; H 0.49 -1.81 1.59; H 0.56 -0.33 -2.50; H -1.99 0.26 1.72; C 0.91 -1.31 -2.16; C 1.53 -1.85 1.23; H -1.62 1.92 1.14; Si -2.79 0.43 -0.61; H 1.95 -1.28 -1.81; H 2.14 -1.12 1.77; O -2.57 1.45 -1.82; O -0.97 -3.35 -0.19; H -0.76 -1.23 3.27"}, "hops": [{"top_eV": 3.3, "top_is": "the highest point of a pull or a band, as no saddle converged", "neighbours_at_the_top_Å": "H 1.74, O 1.84, C 2.10, O 2.39, O 2.59, O 2.85", "next_site_eV": 0.33, "neighbours_there_Å": "H 1.72, O 1.88, O 1.90, C 2.19, O 2.95", "guest_moves_Å": 0.9, "film's_largest_move_Å": 2.5}, {"top_eV": 3.85, "top_is": "the highest point of a pull or a band, as no saddle converged", "neighbours_at_the_top_Å": "H 1.89, O 1.99, O 2.00, H 2.23, O 2.44", "next_site_eV": 0.15, "neighbours_there_Å": "H 1.75, O 1.91, O 1.92, O 2.62, Si 2.63", "guest_moves_Å": 2.1, "film's_largest_move_Å": 3.8, "lesser_sites_passed": 3}, {"top_eV": 4.0, "top_is": "the highest point of a pull or a band, as no saddle converged", "neighbours_at_the_top_Å": "H 1.74, O 1.93, O 2.20, O 2.31, Si 2.46, O 2.48", "next_site_eV": 0.97, "neighbours_there_Å": "H 1.76, O 1.85, O 1.88, Si 2.62", "guest_moves_Å": 0.6, "film's_largest_move_Å": 3.1, "lesser_sites_passed": 1}, {"top_eV": 3.6, "top_is": "the highest point of a pull or a band, as no saddle converged", "neighbours_at_the_top_Å": "H 1.73, O 1.85, H 2.12, O 2.35, Si 2.59, H 2.61, O 2.77", "next_site_eV": 0.7, "neighbours_there_Å": "H 1.75, H 1.77, O 1.87, C 2.10", "guest_moves_Å": 3.8, "film's_largest_move_Å": 5.0, "lesser_sites_passed": 4}, {"top_eV": 3.0, "top_is": "the highest point of a pull or a band, as no saddle converged", "neighbours_at_the_top_Å": "H 1.81, O 1.88, H 2.08", "next_site_eV": 0.52, "neighbours_there_Å": "H 1.75, H 1.75, O 1.86, C 2.13", "guest_moves_Å": 2.2, "film's_largest_move_Å": 2.3, "lesser_sites_passed": 1}, {"top_is": "the highest point of a pull or a band, as no saddle converged", "neighbours_at_the_top_Å": "H 1.71, H 1.77, C 2.12, H 2.30, O 2.38, H 2.38, H 2.46", "next_site_eV": 0.8, "neighbours_there_Å": "H 1.76, O 1.88, O 1.90, Si 2.64, O 2.72", "guest_moves_Å": 4.9, "film's_largest_move_Å": 3.9, "lesser_sites_passed": 3}], "film's_bonds_changed_at_the_end": {"broken": {"Si–O": 3, "Si–H": 1, "C–H": 1}, "made": {"Si–O": 3, "C–H": 2}}, "lasting_change_in_the_film_eV": -2.08}}, "cell 3": {"search": "145 pulls (41 of them drawing together atoms of the film that had lost a bond) and 1 bands met 149 sites and 4 converged saddles, in 10,284 force calls, of which the last 7,958 gained little or nothing.", "barrier_eV": {"r²SCAN+rVV10": 5.89, "PBEsol": 5.86, "HSE06": 5.72, "DD-PBE0": 6.17}, "r²SCAN": {"lowest_site": {"film's_bonds_changed": {"broken": {"Si–O": 1, "C–H": 1}}, "neighbours_Å": "H 1.75, O 1.85, C 2.26, O 2.37, O 2.53, Si 2.64", "guest's_Bader_charge_e": 1.98, "cell's_moment_μB": 1.0, "guest's_Hirshfeld_moment_μB": 0.76, "highest_filled_level": {"over_the_film's_valence_edge_eV": 3.47, "share_on_the_guest": 0.55}, "lowest_empty_level": {"over_the_film's_valence_edge_eV": 5.27, "share_on_the_guest": 0.52}, "film's_strain_energy_eV": 11.29, "atoms_within_3.6_Å_of_the_guest_xyz": "H -1.13 -0.81 -1.07; O 1.33 -0.65 -1.10; C 0.59 2.16 0.25; O -2.22 0.67 0.50; O -0.62 0.60 2.38; Si -0.23 -2.25 1.37; H 0.65 2.41 1.32; H -0.13 2.86 -0.20; Si -2.17 1.08 2.12; Si 2.22 2.50 -0.51; Si 2.58 -1.68 -1.42; H -1.03 2.09 -2.53; Si -3.50 -0.06 -0.29; Si 0.07 -0.38 3.53; O -0.12 -1.89 3.01; O 3.31 1.39 0.00"}, "highest_top": {"distance_from_the_lowest_site_Å": 6.8, "film's_bonds_changed_since_then": {"broken": {"Si–O": 1}, "made": {"Si–Si": 1}}, "neighbours_Å": "O 1.71, H 1.77, H 2.41", "cell's_moment_μB": 1.0, "guest's_Hirshfeld_moment_μB": 1.75, "highest_filled_level": {"over_the_film's_valence_edge_eV": 3.47, "share_on_the_guest": 0.69}, "film's_strain_energy_eV": 13.21, "atoms_within_3.6_Å_of_the_guest_xyz": "O 0.21 0.12 -1.69; H -1.51 -0.90 0.21; H 1.83 0.86 1.31; H 2.68 -0.50 0.43; H 2.51 1.10 -0.35; C 2.63 0.58 0.61; H -2.53 1.23 0.84; H -1.61 -1.31 -2.30; H 0.81 3.04 0.66; H 0.63 -2.94 -1.23; H -2.29 0.27 2.32; C -2.83 1.12 1.89"}, "hops": [{"top_eV": 3.2, "top_is": "the highest point of a pull or a band, as no saddle converged", "neighbours_at_the_top_Å": "H 1.74, O 1.82, O 2.20, C 2.21, O 2.44", "next_site_eV": 1.69, "neighbours_there_Å": "O 1.74, H 1.75, C 2.18, O 2.33, O 2.49", "guest_moves_Å": 1.6, "film's_largest_move_Å": 2.7, "lesser_sites_passed": 1}, {"top_eV": 2.22, "neighbours_at_the_top_Å": "O 1.75, H 1.82, C 2.12, O 2.18, O 2.87", "next_site_eV": 1.71, "neighbours_there_Å": "H 1.75, O 1.76, C 2.14, O 2.35, O 2.35", "guest_moves_Å": 1.0, "film's_largest_move_Å": 1.2}, {"top_is": "the highest point of a pull or a band, as no saddle converged", "neighbours_at_the_top_Å": "O 1.71, H 1.77, H 2.41", "next_site_eV": 2.23, "neighbours_there_Å": "O 1.73, H 1.80, H 2.16, H 2.22, C 2.23, H 2.30, H 2.39", "guest_moves_Å": 3.7, "film's_largest_move_Å": 6.0}, {"top_eV": 2.69, "top_is": "the highest point of a pull or a band, as no saddle converged", "neighbours_at_the_top_Å": "O 1.73, H 1.80, H 2.12, H 2.19, H 2.29, C 2.33", "next_site_eV": 1.81, "neighbours_there_Å": "O 1.72, H 1.78, C 2.23, O 2.31, O 2.36", "guest_moves_Å": 2.4, "film's_largest_move_Å": 2.8}, {"top_eV": 5.59, "top_is": "the highest point of a pull or a band, as no saddle converged", "neighbours_at_the_top_Å": "O 1.72, H 1.77, O 2.25, O 2.59", "next_site_eV": 4.42, "neighbours_there_Å": "O 1.72, H 1.80, O 2.31, O 2.67", "guest_moves_Å": 6.1, "film's_largest_move_Å": 5.9}], "film's_bonds_changed_at_the_end": {"broken": {"Si–O": 1}, "made": {"Si–Si": 1}}, "lasting_change_in_the_film_eV": 0.52}}}, "doubts": ["Some of these results are doubtful; see the notes after them."], "notes_on_the_results": {"doubts": ["The highest top in cell 1 is the highest point of a pull or a band, as no saddle converged, so it's rough.", "The highest top in cell 2 is the highest point of a pull or a band, as no saddle converged, so it's rough.", "In cell 2 the guest leaves the film damaged, so a lower way probably exists, which may be a collective one.", "At the highest top in cell 3, in r²SCAN, r²SCAN+rVV10, HSE06 and DD-PBE0, much of the spin lies in the film, away from the guest.", "The highest top in cell 3 is the highest point of a pull or a band, as no saddle converged, so it's rough."]}, "run_times": ["further relaxations at one charge, in r²SCAN at the searches' cutoff, in our DFT code, 3 runs (145 atoms): 254 to 304 s each on one H100.", "a stretch of the search for hops, in r²SCAN at the searches' cutoff, in our DFT code, 7 runs (145 atoms): 903 to 4,217 s each on one H100.", "searches for saddles and their ends with a learned potential, and not DFT, 6 runs (145 atoms): 959 to 1,391 s each on one shared H100.", "single points in r²SCAN, with the search for lower states, in our DFT code, 12 runs (144 to 145 atoms): 154 to 2,110 s each on 8 vCPUs (AMD EPYC 9755).", "single points in r²SCAN, then r²SCAN+rVV10, then PBEsol, with the search for lower states, in our DFT code, 7 runs (145 atoms): 307 to 666 s each on 8 vCPUs (AMD EPYC 9755).", "single points in HSE06, then DD-PBE0, with the search for lower states, in our DFT code, 7 runs (145 atoms): 34 to 89 s each on one H100.", "relaxations of the film with the guest taken out, in r²SCAN at the searches' cutoff, in our DFT code, 3 runs (144 atoms): 785 to 1,447 s each on 4 vCPUs (AMD EPYC 9755)."]}